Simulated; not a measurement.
{"formula": "RbK5Bi2", "space_group": "P3m1", "property": "refractive index and optical absorption", "method": {"name": "r²SCAN+rVV10 by independent particles, moved to HSE06's gap, without excitons, local fields, phonons or spin–orbit coupling", "program": "dft", "known_error": "In our test on PbTe, whose gap spin–orbit coupling nearly closes, this method falsely made it a solar cell of 28% efficiency."}, "notes": ["If p, d or f levels of Bi form a band edge, spin–orbit coupling mixes them, which can shrink the spread between polarisations.", "The onsets share the error of HSE06's gap. In our tests on 56 compounds of Tl, Pb or Bi, HSE06 without spin–orbit coupling missed the measured gap by 0.5 eV on average, and was usually too wide.", "The remaining notes are on the crystal's structure and ground state.", "Without spin–orbit coupling, the gap in r²SCAN+rVV10 of a compound of Pb, Bi or Po can be far wider than the real one, as it is in PbTe and Bi₂Te₃.", "With spin–orbit coupling a gap in r²SCAN+rVV10 is usually too narrow, so it needn't be nearer the real one than the gap without."], "caution": "Some of these results are doubtful; see the notes after them.", "values": {"refractive_index_at_long_wavelengths": 2.8, "electronic_permittivity": 7.84, "refractive_index_at_589_nm": 2.79, "refractive_index_at_589_nm_by_polarisation": {"across c": 2.97, "along c": 2.47}, "birefringence_at_long_wavelengths": 0.189, "birefringence_at_589_nm": 0.495, "abbe_number": null, "onset_of_direct_absorption_at_1_per_μm_eV": 0.63, "onset_above_band_gap_eV": 0.15, "onset_of_direct_absorption_at_10_per_μm_eV": 1.75, "direct_absorption_at_589_nm_per_μm": 36, "efficiency_of_an_ideal_solar_cell_0.5_μm_thick_by_direct_absorption_percent": 12.6}, "structure": {"cell": {"a": 6.152, "c": 11.002}, "sites": [["Rb", "1a", 0, 0, 0], ["K", "1a", 0, 0, 0.3333], ["K", "1b", "1/3", "2/3", 0.4967], ["K", "1b", "1/3", "2/3", 0.8313], ["K", "1c", "2/3", "1/3", 0.1733], ["K", "1c", "2/3", "1/3", 0.6581], ["Bi", "1a", 0, 0, 0.6608], ["Bi", "1b", "1/3", "2/3", 0.1682]], "relaxed_in": "r²SCAN+rVV10", "starting_structure": "a calculated one from the Open Quantum Materials Database"}, "ground_state": {"method": "r²SCAN+rVV10", "program": "dft", "energy_above_hull_meV_per_atom": 11, "magnetic_order": "none"}, "notes_on_the_results": {"notes": ["Spin–orbit coupling takes much of HSE06's gap, so this spectrum, which lacks it, may be far from the real one.", "Every transition is moved up by 0.10 eV, which makes the least direct gap 0.52 eV, as in HSE06. The band gap in HSE06 is 0.48 eV, and without phonons nothing is absorbed between the two.", "The transition across r²SCAN+rVV10's least direct gap, at Γ, is allowed: its Kane energy 2|p|²/m is 1.60 eV, as a mean over polarisations (0.01 across c and 4.8 along c). That is summed over the 3 transitions within about 0.03 eV of the lowest. Another strong transition lies only 0.10 eV higher, and isn't counted.", "Some polarisation reaches 1 per μm at 0.57 eV, and at 0.66 eV all of them do, a spread of 0.09 eV. By axis, it is first reached at 0.66 eV across c and 0.57 eV along c.", "Up to 8 eV, the mean ε₂, smoothed by 0.1 eV, has peaks of 9.1 at 2.0 eV, 10 at 2.9 eV, 7.2 at 3.7 eV and 2.4 at 6.8 eV.", "Light of 589 nm lies above the direct gap, so the index there is the real part of a complex one, which we haven't tested and which can change fast with the wavelength. The mean index doesn't rise from 656 nm to 486, where it is 3.55 and 2.25, so it has no Abbe number.", "Sunlight (AM1.5G) offers 66.8 mA/cm² above the band gap of 0.48 eV, of which a film 500 nm thick on a mirror, with no reflection at its front, absorbs 61.9. With only the radiative loss of a perfect absorber with that gap, a film's efficiency would be 12.6%.", "Spin–orbit coupling, which is left out, leaves little or no band gap, and may move the onsets too. A solar cell's efficiency could be far from this one.", "The remaining notes are on the crystal's structure and ground state.", "Spin–orbit coupling takes the ground state's density of states at the Fermi level from 0.00 to 0.24 per eV per atom."]}, "run_times": {"this_property": ["HSE06 single point with band energies (8 atoms, 75 k-points, bands at 6 k-points): 1.7 min on 16 vCPUs (Intel Xeon).", "r²SCAN+rVV10 single point with independent-particle optics (8 atoms, 144 k-points, 102 bands, k·p interpolation between the k-points): 90 s on 4 vCPUs (Intel Xeon).", "r²SCAN+rVV10 single point with independent-particle optics (8 atoms, 144 k-points, 1 k-point for the optics, 12 empty bands): 58 s on 4 vCPUs (Intel Xeon).", "Together these used 37 vCPU-minutes."]}}